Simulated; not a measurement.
{"formula": "ZnInAlS4", "space_group": "I-4", "property": "electric field gradients and quadrupole couplings", "method": {"name": "r²SCAN", "program": "dft", "known_error": "In our tests on 74 crystals, 83 quadrupole couplings of various elements lay typically 10% from the measured ones, and within 25% four times in five, though small ones can be far off."}, "notes": ["The gradients are for atoms at rest. Vzz is the tensor's principal value of largest size. A coupling is the size of eQVzz/h, for the isotope's tabulated quadrupole moment Q (Stone, IAEA, INDC(NDS)-0833, 2021).", "Spin–orbit coupling is left out, which can move the gradients at and beside In. In our tests it moved some heavy elements' by next to nothing, and Bi's in Bi₂Se₃ by over half.", "The remaining notes are on the crystal's structure and ground state.", "The gap in r²SCAN is typically 20 to 30% too narrow, by our tests."], "structure": {"cell": {"a": 5.389, "c": 10.817}, "sites": [["Zn", "2a", 0, 0, 0], ["In", "2c", 0, 0.5, 0.25], ["Al", "2d", 0, 0.5, 0.75], ["S", "8g", 0.2275, 0.2624, 0.6196]], "relaxed_in": "r²SCAN", "starting_structure": "a calculated one from the Alexandria database"}, "values": {"sites": {"Zn": {"Vzz_1e21_V_per_m2": -0.79, "asymmetry": 0.0, "isotope": "67Zn", "quadrupole_coupling_size_MHz": 2.32, "highest_NQR_line_MHz": 0.697}, "In": {"Vzz_1e21_V_per_m2": 3.33, "asymmetry": 0.0, "isotope": "115In", "quadrupole_coupling_size_MHz": 62.2, "highest_NQR_line_MHz": 10.4}, "Al": {"Vzz_1e21_V_per_m2": -0.31, "asymmetry": 0.0, "Vzz_axis": "along c", "isotope": "27Al", "quadrupole_coupling_size_MHz": 1.09, "highest_NQR_line_MHz": 0.327}, "S": {"Vzz_1e21_V_per_m2": -8.69, "asymmetry": 0.54, "isotope": "33S", "quadrupole_coupling_size_MHz": 14.6, "highest_NQR_line_MHz": 7.64}}}, "ground_state": {"method": "r²SCAN", "program": "dft", "energy_above_hull_meV_per_atom": 9, "magnetic_order": "none"}, "notes_on_the_results": {"notes": ["By Löwdin's projections, Al's p orbital along the axis of Vzz holds 0.54 electrons, and the two across it 0.53 each on average. These counts move charge from anions to cations, so they compare only between sites with like neighbours, and to about 0.03 electron. In our tests an imbalance of under 0.2 electron followed the gradient poorly."]}, "run_times": {"this_property": ["r²SCAN single point with electric field gradients (7 atoms, 245 k-points): 7 s on 4 vCPUs (AMD EPYC).", "r²SCAN single point (7 atoms, 245 k-points): 12 s on 4 vCPUs (AMD EPYC).", "Together these used 76 vCPU-seconds."]}}